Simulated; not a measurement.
{"subject": "Diffusion of Si along the Σ5 (210)[001] symmetric tilt boundary of Au (fcc)", "series": ["Solutes and the host's own atoms diffusing along the Σ5 (210)[001] symmetric tilt boundary of Au (fcc), in which the moving element changes", "Diffusion of Si along grain boundaries of Au (fcc), in which the boundary changes", "Diffusion of Si along the Σ5 (210)[001] symmetric tilt boundary of metals, in which the host changes"], "method": "Plane-wave PAW r²SCAN, at a cutoff of 420 eV, with no spin–orbit coupling, zero-point energy, tunnelling or entropy. The periodic cell has 116 sites and one defect, 8.2 Å from its images. Its size is fixed, as are the atoms at its second boundary, 13.7 Å away. The perfect crystal's cell has 108 sites, and meshes that are about as dense. A learned potential proposed the defect's forms and the hops between them, some of several atoms at once, within about 4.5 Å of the boundary. An optimiser of ours then relaxed on r²SCAN's forces the forms that might be lowest, and the forms and saddles of the lowest routes, aiming at 0.03 eV/Å, on 5 k-points and with a Gaussian smearing of 0.25 eV. Those runs had no spin. It passed by those of the host's hops that the potential, corrected by the case's DFT results, put about 0.3 eV or more under their route's top. Hops in which atoms pass from site to site in a ring round the cell were left out. Each relaxed hop was traced from end to end, in steps that move no atom by more than about 1 Å, so a short one may have no points but its ends and its top. No frequencies were calculated. Each energy is a single point on 26 k-points, with a search for lower electronic states, extrapolated from a smearing of 0.15 eV. There the program solves a few k-points and interpolates to the rest, and the search's trials take a coarser mesh. The other methods are such single points on r²SCAN's deciding structures, on 26 k-points, scaled to their own volume of Au: PBEsol (330 eV, lengths × 0.9893) and RPBE (330 eV, lengths × 1.0183). Lengths, charges and moments are r²SCAN's. A route is a chain of hops that carries Si on without end, at least partly along the named direction, and its migration barrier is its highest point over that defect's lowest form. A guest and its vacancy or extra atom travel together, within about half the cell's width, so routes on which they part are left out. Each activation energy counts from the lowest state in its own cell, so where the boundary binds the mover it can have a higher one than the crystal and still carry more. An activation energy adds the cost of forming that defect from the lowest state of Si in the same cell, with the host's atoms taken from or given to the perfect crystal.", "known_errors": "In random cases without a gap, a second search, twice as hard and on another potential, changed the easiest direction's value by 0.03 eV on average (2% of the mean value), and by over 0.1 eV in 4 of 32, and the other direction's by 0.02 eV on average (1% of the mean value), and by over 0.1 eV in 3 of 32. In tests, mostly of metals' grain boundaries, a new search in a cell of about twice the area changed the easiest direction's value by 0.15 eV on average (8% of the mean value), and by over 0.1 eV in 7 of 12, and the other direction's by 0.13 eV on average (6% of the mean value), and by over 0.1 eV in 3 of 11. One ordered boundary or interface at 0 K isn't a real one, which is more disordered and has many routes.", "lab_check": "This sort missed its lab check, of activation energies in metals. Differences between guests in one metal were off by 0.41 eV, or 148% of their measured size. Differences between metals' self-diffusion were off by 0.50 eV, or 54% of their measured size. Most guests' measurements are of the triple product, which includes segregation, and were compared with the route's top over the guest in the perfect crystal. The median of three of our higher-energy boundaries stood for a polycrystal. Each was taken in its easiest direction, though a real polycrystal needs the harder ones too.", "clean_boundary": {"method": "r²SCAN", "crystal": "fcc", "sigma": 5, "disorientation_deg": 36.87, "energy_J_m2": 0.393, "excess_volume_A": 0.35, "work_of_separation_J_m2": 1.65, "roomiest_hole_radius_A": 2.23, "roomiest_hole_radius_in_the_bulk_A": 2.06, "repeat_in_coincidence_cells": 4, "found_by": "A search of 22,169 trials on interatomic potentials, ranked by the learned PET-MAD, varied the grains' slide, the boundary's number of atoms and its repeat, at the crystal's composition. r²SCAN relaxed the lowest candidates, and this is the lowest of those that ended soundly, or the simplest that ties with it. Another form lies within 3% of its energy."}, "doubts": ["Some of these results are doubtful; see the notes after them."], "in_the_perfect_crystal": [{"defect": "Si on a site", "searched": {"PET-MAD": {"starts": 5, "forms": 1}, "r²SCAN": {"forms": 1}}, "forms": [{"form": "A", "Si": {"neighbours_A": {"Au": [2.64, 2.67, 2.68, 2.7, 2.8, 2.8, 2.9, 2.91, 3.14, 3.17, 3.19, 3.22]}, "next_atom_beyond_those_A": 3.81, "Voronoi_volume_A3": 16.8, "from_the_nearest_Au_site_A": 0.37, "Bader_charge_e": 0.62}, "over_the_lowest_form_eV": {"r²SCAN": 0.0}}], "lowest_form_over_the_lowest_state_of_Si_here_eV": {"r²SCAN": 0.0, "PBEsol": 0.0, "RPBE": 0.0}}, {"defect": "Si in place of Au, with one Au vacancy", "searched": {"PET-MAD": {"starts": 20, "forms": 8, "paths": 284}, "r²SCAN": {"forms": 4, "paths": 7, "further_tops_looked_at": 47}}, "forms": [{"form": "A", "Si": {"neighbours_A": {"Au": [2.44, 2.45, 2.51, 2.51, 2.64, 2.67]}, "next_atom_beyond_those_A": 3.7, "Voronoi_volume_A3": 18.9, "from_the_nearest_Au_site_A": 1.52, "Bader_charge_e": 0.99}, "emptiest_Au_site_before_it_was_emptied": {"neighbours_A": {"Au": [2.92, 2.92, 2.92, 2.92, 2.92, 2.92, 2.92, 2.92, 2.92, 2.92, 2.92, 2.92]}, "next_atom_beyond_those_A": 4.12, "Voronoi_volume_A3": 17.5}, "nearest_atom_to_that_site_now_A": 1.56, "Si_to_that_A": 1.56, "over_the_lowest_form_eV": {"r²SCAN": 0.0}}, {"form": "B", "Si": {"neighbours_A": {"Au": [2.47, 2.48, 2.51, 2.52, 2.67]}, "next_atom_beyond_those_A": 3.31, "Voronoi_volume_A3": 19.1, "from_the_nearest_Au_site_A": 0.92, "Bader_charge_e": 0.91}, "emptiest_Au_site_before_it_was_emptied": {"neighbours_A": {"Au": [2.92, 2.92, 2.92, 2.92, 2.92, 2.92, 2.92, 2.92, 2.92, 2.92, 2.92, 2.92]}, "next_atom_beyond_those_A": 4.12, "Voronoi_volume_A3": 17.5}, "nearest_atom_to_that_site_now_A": 2.04, "Si_to_that_A": 2.04, "over_the_lowest_form_eV": {"r²SCAN": 0.0}}, {"form": "C", "Si": {"neighbours_A": {"Au": [2.5, 2.57, 2.61, 2.67, 2.69, 2.72, 2.74, 3.11, 3.24, 3.28, 3.28]}, "next_atom_beyond_those_A": 3.78, "Voronoi_volume_A3": 16.3, "from_the_nearest_Au_site_A": 0.39, "Bader_charge_e": 0.84}, "emptiest_Au_site_before_it_was_emptied": {"neighbours_A": {"Au": [2.92, 2.92, 2.92, 2.92, 2.92, 2.92, 2.92, 2.92, 2.92, 2.92, 2.92, 2.92]}, "next_atom_beyond_those_A": 4.12, "Voronoi_volume_A3": 17.5}, "nearest_atom_to_that_site_now_A": 2.36, "Si_to_that_A": 2.91, "over_the_lowest_form_eV": {"r²SCAN": 0.03}}], "lowest_form_over_the_lowest_state_of_Si_here_eV": {"r²SCAN": 0.23, "PBEsol": 0.53, "RPBE": 0.2}, "main_hops": [{"hop": 1, "between_forms": ["A", "A"], "atoms_that_move_A": [["Si", 0.97]], "Si_at_the_top": {"neighbours_A": {"Au": [2.52, 2.53, 2.53, 2.53]}, "next_atom_beyond_those_A": 2.92, "Voronoi_volume_A3": 19.0, "Bader_charge_e": 0.81}, "top_over_its_two_ends_eV": {"r²SCAN": [0.01, 0.01]}, "top_over_the_lowest_form_eV": {"r²SCAN": 0.01}}, {"hop": 2, "between_forms": ["A", "A"], "atoms_that_move_A": [["Au", 2.78], ["Si", 1.67]], "Si_at_the_top": {"neighbours_A": {"Au": [2.43, 2.59, 2.61, 2.62, 2.63, 2.74, 2.76]}, "next_atom_beyond_those_A": 3.07, "Voronoi_volume_A3": 15.6, "Bader_charge_e": 0.9}, "top_over_its_two_ends_eV": {"r²SCAN": [0.06, 0.06]}, "top_over_the_lowest_form_eV": {"r²SCAN": 0.06}}], "lowest_route_in_any_direction": {"hops_in_a_repeat": 6, "repeat_A": 4.13, "highest_hop": 2, "migration_barrier_eV": {"r²SCAN": 0.06, "PBEsol": 0.09, "RPBE": 0.01}}}, {"defect": "Si as an interstitial, or on a site beside an interstitial Au atom", "searched": {"PET-MAD": {"starts": 40, "forms": 2, "paths": 22}, "r²SCAN": {"forms": 2, "paths": 2, "further_tops_looked_at": 4}}, "forms": [{"form": "A", "Si": {"neighbours_A": {"Au": [2.37, 2.37, 2.37, 2.37, 2.37, 2.38]}, "next_atom_beyond_those_A": 3.55, "Voronoi_volume_A3": 13.2, "from_the_nearest_Au_site_A": 2.05, "Bader_charge_e": 1.64}, "over_the_lowest_form_eV": {"r²SCAN": 0.0}}, {"form": "B", "Si": {"neighbours_A": {"Au": [2.27, 2.28, 2.29, 2.29]}, "next_atom_beyond_those_A": 3.38, "Voronoi_volume_A3": 15.6, "from_the_nearest_Au_site_A": 1.75, "Bader_charge_e": 1.93}, "over_the_lowest_form_eV": {"r²SCAN": 0.52}}], "lowest_form_over_the_lowest_state_of_Si_here_eV": {"r²SCAN": 0.74, "PBEsol": 1.22, "RPBE": 0.6}, "main_hops": [{"hop": 1, "between_forms": ["A", "B"], "atoms_that_move_A": [["Si", 1.77]], "Si_at_the_top": {"neighbours_A": {"Au": [2.27, 2.27, 2.28, 2.34]}, "next_atom_beyond_those_A": 3.15, "Voronoi_volume_A3": 15.4, "Bader_charge_e": 1.87}, "top_over_its_two_ends_eV": {"r²SCAN": [0.53, 0.01]}, "top_over_the_lowest_form_eV": {"r²SCAN": 0.53}}], "lowest_route_in_any_direction": {"hops_in_a_repeat": 2, "repeat_A": 2.91, "highest_hop": 1, "migration_barrier_eV": {"r²SCAN": 0.53, "PBEsol": 0.63, "RPBE": 0.49}}}], "at_the_boundary": [{"defect": "Si on a site", "searched": {"PET-MAD": {"starts": 35, "forms": 19}, "r²SCAN": {"forms": 3}}, "forms": [{"form": "A", "Si": {"height_A": 0.79, "neighbours_A": {"Au": [2.44, 2.45, 2.47, 2.59, 2.59, 2.65, 2.68, 2.91, 2.92]}, "next_atom_beyond_those_A": 3.41, "Voronoi_volume_A3": 14.2, "from_the_nearest_Au_site_A": 0.57, "Bader_charge_e": 1.08}, "host_atoms_well_off_their_sites": 1, "over_the_lowest_form_eV": {"r²SCAN": 0.0}}, {"form": "B", "Si": {"height_A": 0.06, "neighbours_A": {"Au": [2.49, 2.52, 2.55, 2.56, 2.57, 2.59, 2.7, 2.98]}, "next_atom_beyond_those_A": 3.46, "Voronoi_volume_A3": 15.8, "from_the_nearest_Au_site_A": 0.59, "Bader_charge_e": 0.97}, "over_the_lowest_form_eV": {"r²SCAN": 0.05}}], "lowest_form_over_the_lowest_state_of_Si_here_eV": {"r²SCAN": 0.0, "PBEsol": 0.0, "RPBE": 0.0}}, {"defect": "Si in place of Au, with one Au vacancy", "searched": {"PET-MAD": {"starts": 292, "forms": 430, "paths": 878}, "r²SCAN": {"forms": 33, "paths": 28, "further_tops_looked_at": 69}}, "forms": [{"form": "A", "Si": {"height_A": 1.04, "neighbours_A": {"Au": [2.4, 2.44, 2.47, 2.47, 2.52, 2.52]}, "next_atom_beyond_those_A": 3.63, "Voronoi_volume_A3": 16.5, "from_the_nearest_Au_site_A": 1.65, "Bader_charge_e": 1.26}, "emptiest_Au_site_before_it_was_emptied": {"height_A": 0.56, "neighbours_A": {"Au": [2.73, 2.76, 2.8, 2.8, 2.82, 2.84, 2.84, 2.88, 2.95, 2.95]}, "next_atom_beyond_those_A": 3.8, "Voronoi_volume_A3": 17.5}, "nearest_atom_to_that_site_now_A": 1.83, "Si_to_that_A": 4.9, "host_atoms_well_off_their_sites": 2, "over_the_lowest_form_eV": {"r²SCAN": 0.0}}, {"form": "B", "Si": {"height_A": 0.87, "neighbours_A": {"Au": [2.43, 2.5, 2.5, 2.51, 2.56, 2.61, 2.61]}, "next_atom_beyond_those_A": 3.23, "Voronoi_volume_A3": 14.8, "from_the_nearest_Au_site_A": 2.03, "Bader_charge_e": 1.11}, "emptiest_Au_site_before_it_was_emptied": {"height_A": 0.56, "neighbours_A": {"Au": [2.73, 2.76, 2.8, 2.8, 2.82, 2.84, 2.84, 2.88, 2.95, 2.95]}, "next_atom_beyond_those_A": 3.8, "Voronoi_volume_A3": 17.5}, "nearest_atom_to_that_site_now_A": 2.17, "Si_to_that_A": 4.11, "host_atoms_well_off_their_sites": 3, "over_the_lowest_form_eV": {"r²SCAN": 0.07}}, {"form": "C", "Si": {"height_A": 0.18, "neighbours_A": {"Au": [2.48, 2.52, 2.53, 2.53, 2.55, 2.59, 2.66]}, "next_atom_beyond_those_A": 3.09, "Voronoi_volume_A3": 15.1, "from_the_nearest_Au_site_A": 0.64, "Bader_charge_e": 1.03}, "emptiest_Au_site_before_it_was_emptied": {"height_A": 0.56, "neighbours_A": {"Au": [2.73, 2.76, 2.8, 2.8, 2.82, 2.84, 2.84, 2.88, 2.95, 2.95]}, "next_atom_beyond_those_A": 3.8, "Voronoi_volume_A3": 17.5}, "nearest_atom_to_that_site_now_A": 1.71, "Si_to_that_A": 5.22, "host_atoms_well_off_their_sites": 2, "over_the_lowest_form_eV": {"r²SCAN": 0.13}}, {"form": "D", "Si": {"height_A": 0.02, "neighbours_A": {"Au": [2.46, 2.48, 2.49, 2.51, 2.51, 2.51]}, "next_atom_beyond_those_A": 3.25, "Voronoi_volume_A3": 16.1, "from_the_nearest_Au_site_A": 1.06, "Bader_charge_e": 1.14}, "emptiest_Au_site_before_it_was_emptied": {"height_A": 0.56, "neighbours_A": {"Au": [2.73, 2.76, 2.8, 2.8, 2.82, 2.84, 2.84, 2.88, 2.95, 2.95]}, "next_atom_beyond_those_A": 3.8, "Voronoi_volume_A3": 17.5}, "nearest_atom_to_that_site_now_A": 2.02, "Si_to_that_A": 5.15, "host_atoms_well_off_their_sites": 1, "over_the_lowest_form_eV": {"r²SCAN": 0.21}}, {"form": "E", "Si": {"height_A": 0.93, "neighbours_A": {"Au": [2.38, 2.46, 2.59, 2.59, 2.59, 2.6, 2.6]}, "next_atom_beyond_those_A": 3.34, "Voronoi_volume_A3": 15.5, "from_the_nearest_Au_site_A": 1.78, "Bader_charge_e": 1.11}, "emptiest_Au_site_before_it_was_emptied": {"height_A": 0.5, "neighbours_A": {"Au": [2.73, 2.75, 2.8, 2.84, 2.84, 2.85, 2.87, 2.91, 3.05, 3.22, 3.33]}, "next_atom_beyond_those_A": 4.05, "Voronoi_volume_A3": 18.3}, "nearest_atom_to_that_site_now_A": 1.72, "Si_to_that_A": 3.48, "host_atoms_well_off_their_sites": 5, "over_the_lowest_form_eV": {"r²SCAN": 0.3}}, {"form": "F", "Si": {"height_A": 1.07, "neighbours_A": {"Au": [2.43, 2.43, 2.44, 2.44, 2.49, 2.49]}, "next_atom_beyond_those_A": 3.54, "Voronoi_volume_A3": 15.4, "from_the_nearest_Au_site_A": 1.69, "Bader_charge_e": 1.3}, "emptiest_Au_site_before_it_was_emptied": {"height_A": 0.56, "neighbours_A": {"Au": [2.73, 2.76, 2.8, 2.8, 2.82, 2.84, 2.84, 2.88, 2.95, 2.95]}, "next_atom_beyond_those_A": 3.8, "Voronoi_volume_A3": 17.5}, "nearest_atom_to_that_site_now_A": 1.85, "Si_to_that_A": 4.78, "host_atoms_well_off_their_sites": 5, "over_the_lowest_form_eV": {"r²SCAN": 0.31}}, {"form": "G", "Si": {"height_A": 0.08, "neighbours_A": {"Au": [2.42, 2.46, 2.49, 2.5, 2.54, 2.57]}, "next_atom_beyond_those_A": 3.34, "Voronoi_volume_A3": 16.4, "from_the_nearest_Au_site_A": 0.7, "Bader_charge_e": 1.12}, "emptiest_Au_site_before_it_was_emptied": {"height_A": 1.34, "neighbours_A": {"Au": [2.73, 2.76, 2.86, 2.87, 2.9, 2.9, 2.92, 2.92, 3.33, 3.33, 3.36, 3.36]}, "next_atom_beyond_those_A": 4.02, "Voronoi_volume_A3": 19.2}, "nearest_atom_to_that_site_now_A": 1.5, "Si_to_that_A": 3.57, "host_atoms_well_off_their_sites": 1, "over_the_lowest_form_eV": {"r²SCAN": 0.33}}, {"form": "H", "Si": {"height_A": 0.8, "neighbours_A": {"Au": [2.42, 2.45, 2.5, 2.52, 2.62, 2.69, 2.76, 2.8]}, "next_atom_beyond_those_A": 3.32, "Voronoi_volume_A3": 15.5, "from_the_nearest_Au_site_A": 0.45, "Bader_charge_e": 1.1}, "emptiest_Au_site_before_it_was_emptied": {"height_A": 1.35, "neighbours_A": {"Au": [2.75, 2.85, 2.86, 2.89, 2.91, 2.91, 2.93, 2.95, 2.98, 3.0, 3.36]}, "next_atom_beyond_those_A": 3.81, "Voronoi_volume_A3": 18.9}, "nearest_atom_to_that_site_now_A": 2.44, "Si_to_that_A": 2.66, "host_atoms_well_off_their_sites": 1, "over_the_lowest_form_eV": {"r²SCAN": 0.34}}, {"form": "I", "Si": {"height_A": 0.82, "neighbours_A": {"Au": [2.42, 2.46, 2.46, 2.56, 2.57, 2.63, 2.66, 2.99, 3.02]}, "next_atom_beyond_those_A": 3.44, "Voronoi_volume_A3": 14.2, "from_the_nearest_Au_site_A": 0.65, "Bader_charge_e": 1.12}, "emptiest_Au_site_before_it_was_emptied": {"height_A": 2.22, "neighbours_A": {"Au": [2.86, 2.86, 2.87, 2.88, 2.89, 2.89, 2.96, 2.96, 2.96, 2.98, 3.22, 3.23]}, "next_atom_beyond_those_A": 4.02, "Voronoi_volume_A3": 18.3}, "nearest_atom_to_that_site_now_A": 2.73, "Si_to_that_A": 3.54, "host_atoms_well_off_their_sites": 1, "over_the_lowest_form_eV": {"r²SCAN": 0.44}}], "lowest_form_over_the_lowest_state_of_Si_here_eV": {"r²SCAN": 0.12, "PBEsol": 0.27, "RPBE": 0.09}, "main_hops": [{"hop": 1, "between_forms": ["one that isn't listed", "one that isn't listed"], "atoms_that_move_A": [["Au", 2.12]], "Au_at_the_top": {"height_A": 0.35, "neighbours_A": {"Si": [2.44], "Au": [2.7, 2.84, 2.89, 2.94, 2.99]}, "next_atom_beyond_those_A": 3.26, "Voronoi_volume_A3": 21.6, "Bader_charge_e": -0.18}, "top_over_the_lowest_form_eV": {"r²SCAN": 0.41}}, {"hop": 2, "between_forms": ["C", "E"], "atoms_that_move_A": [["Si", 3.04], ["Au", 1.53], ["Au", 1.24], ["Au", 1.24], ["Au", 1.07]], "Si_at_the_top": {"height_A": 0.87, "neighbours_A": {"Au": [2.4, 2.4, 2.45, 2.5, 2.53, 2.61]}, "next_atom_beyond_those_A": 2.98, "Voronoi_volume_A3": 15.2, "Bader_charge_e": 1.21}, "top_over_its_two_ends_eV": {"r²SCAN": [0.31, 0.14]}, "top_over_the_lowest_form_eV": {"r²SCAN": 0.44}}, {"hop": 3, "between_forms": ["F", "D"], "atoms_that_move_A": [["Si", 2.03], ["Au", 1.71], ["Au", 1.43]], "Si_at_the_top": {"height_A": 0.44, "neighbours_A": {"Au": [2.37, 2.38, 2.43, 2.47, 2.56, 2.79, 2.84]}, "next_atom_beyond_those_A": 3.13, "Voronoi_volume_A3": 15.1, "Bader_charge_e": 1.26}, "top_over_its_two_ends_eV": {"r²SCAN": [0.14, 0.23]}, "top_over_the_lowest_form_eV": {"r²SCAN": 0.44}}, {"hop": 4, "between_forms": ["one that isn't listed", "I"], "atoms_that_move_A": [["Au", 2.74]], "Au_at_the_top": {"height_A": 1.3, "neighbours_A": {"Si": [2.52], "Au": [2.77, 2.82, 2.85, 2.89, 2.94, 3.03, 3.18]}, "next_atom_beyond_those_A": 3.31, "Voronoi_volume_A3": 20.8, "Bader_charge_e": -0.1}, "top_over_the_lowest_form_eV": {"r²SCAN": 0.45}}, {"hop": 5, "between_forms": ["D", "G"], "atoms_that_move_A": [["Au", 2.07], ["Au", 1.47]], "Au_at_the_top": {"height_A": 0.14, "neighbours_A": {"Au": [2.78, 2.79, 2.8, 2.81, 2.87, 2.96, 3.13, 3.22, 3.44]}, "next_atom_beyond_those_A": 3.51, "Voronoi_volume_A3": 21.1, "Bader_charge_e": 0.0}, "top_over_its_two_ends_eV": {"r²SCAN": [0.24, 0.12]}, "top_over_the_lowest_form_eV": {"r²SCAN": 0.46}}, {"hop": 6, "between_forms": ["one that isn't listed", "one that isn't listed"], "atoms_that_move_A": [["Au", 1.59], ["Au", 1.42], ["Si", 0.96]], "Si_at_the_top": {"height_A": 0.4, "neighbours_A": {"Au": [2.42, 2.46, 2.47, 2.5, 2.52, 2.55]}, "next_atom_beyond_those_A": 3.3, "Voronoi_volume_A3": 16.0, "Bader_charge_e": 1.18}, "top_over_the_lowest_form_eV": {"r²SCAN": 0.46}}, {"hop": 7, "between_forms": ["H", "I"], "atoms_that_move_A": [["Au", 2.76]], "Au_at_the_top": {"height_A": 1.96, "neighbours_A": {"Au": [2.78, 2.83, 2.83, 2.86, 2.88, 2.89], "Si": [2.82]}, "next_atom_beyond_those_A": 3.21, "Voronoi_volume_A3": 20.7, "Bader_charge_e": -0.04}, "top_over_its_two_ends_eV": {"r²SCAN": [0.13, 0.03]}, "top_over_the_lowest_form_eV": {"r²SCAN": 0.47}}], "lowest_route_along_[001]": {"hops_in_a_repeat": 20, "repeat_A": {"[001]": 8.25, "[1-20]": 0.0}, "highest_hop": 7, "migration_barrier_eV": {"r²SCAN": 0.47, "PBEsol": 0.5, "RPBE": 0.41}}, "lowest_route_along_[1-20]": {"hops_in_a_repeat": 22, "repeat_A": {"[001]": 0.0, "[1-20]": 9.22}, "highest_hop": 5, "migration_barrier_eV": {"r²SCAN": 0.46, "PBEsol": 0.47, "RPBE": 0.41}}}, {"defect": "Si as an interstitial, or on a site beside an interstitial Au atom", "searched": {"PET-MAD": {"starts": 253, "forms": 133, "paths": 716}, "r²SCAN": {"forms": 28, "paths": 18, "further_tops_looked_at": 122}}, "forms": [{"form": "A", "Si": {"height_A": 0.97, "neighbours_A": {"Au": [2.45, 2.49, 2.49, 2.56, 2.62, 2.68, 2.68, 2.68, 2.7]}, "next_atom_beyond_those_A": 3.7, "Voronoi_volume_A3": 13.7, "from_the_nearest_Au_site_A": 0.55, "Bader_charge_e": 1.03}, "Au_atom_farthest_off_a_site": {"height_A": 0.73, "neighbours_A": {"Au": [2.73, 2.73, 2.75, 2.79, 2.82, 2.83, 2.83, 2.92, 2.92, 3.11]}, "next_atom_beyond_those_A": 3.76, "Voronoi_volume_A3": 17.5, "from_the_nearest_Au_site_A": 1.94}, "Si_to_that_A": 4.14, "host_atoms_well_off_their_sites": 7, "over_the_lowest_form_eV": {"r²SCAN": 0.0}}, {"form": "B", "Si": {"height_A": 0.85, "neighbours_A": {"Au": [2.45, 2.46, 2.47, 2.51, 2.52, 2.59, 2.65, 2.74]}, "next_atom_beyond_those_A": 3.57, "Voronoi_volume_A3": 14.0, "from_the_nearest_Au_site_A": 1.8, "Bader_charge_e": 1.14}, "host_atoms_well_off_their_sites": 4, "over_the_lowest_form_eV": {"r²SCAN": 0.04}}, {"form": "C", "Si": {"height_A": 0.75, "neighbours_A": {"Au": [2.42, 2.42, 2.43, 2.51, 2.55, 2.55, 2.69]}, "next_atom_beyond_those_A": 2.97, "Voronoi_volume_A3": 14.1, "from_the_nearest_Au_site_A": 1.86, "Bader_charge_e": 1.23}, "host_atoms_well_off_their_sites": 4, "over_the_lowest_form_eV": {"r²SCAN": 0.06}}, {"form": "D", "Si": {"height_A": 0.76, "neighbours_A": {"Au": [2.42, 2.42, 2.43, 2.5, 2.55, 2.56, 2.7]}, "next_atom_beyond_those_A": 2.97, "Voronoi_volume_A3": 14.1, "from_the_nearest_Au_site_A": 1.4, "Bader_charge_e": 1.23}, "host_atoms_well_off_their_sites": 3, "over_the_lowest_form_eV": {"r²SCAN": 0.06}}, {"form": "E", "Si": {"height_A": 0.95, "neighbours_A": {"Au": [2.41, 2.44, 2.52, 2.52, 2.52, 2.53, 2.56]}, "next_atom_beyond_those_A": 3.43, "Voronoi_volume_A3": 14.4, "from_the_nearest_Au_site_A": 1.64, "Bader_charge_e": 1.2}, "host_atoms_well_off_their_sites": 2, "over_the_lowest_form_eV": {"r²SCAN": 0.09}}], "lowest_form_over_the_lowest_state_of_Si_here_eV": {"r²SCAN": 0.06, "PBEsol": 0.06, "RPBE": 0.04}, "main_hops": [{"hop": 1, "between_forms": ["one that isn't listed", "one that isn't listed"], "atoms_that_move_A": [["Si", 2.4], ["Au", 1.78], ["Au", 1.68], ["Au", 1.23]], "Si_at_the_top": {"height_A": 0.37, "neighbours_A": {"Au": [2.35, 2.37, 2.4, 2.45, 2.59, 2.79]}, "next_atom_beyond_those_A": 3.02, "Voronoi_volume_A3": 15.1, "Bader_charge_e": 1.34}, "top_over_the_lowest_form_eV": {"r²SCAN": 0.39}}, {"hop": 2, "between_forms": ["E", "D"], "atoms_that_move_A": [["Si", 2.94]], "Si_at_the_top": {"height_A": 0.05, "neighbours_A": {"Au": [2.35, 2.39, 2.42, 2.43, 2.56]}, "next_atom_beyond_those_A": 2.87, "Voronoi_volume_A3": 15.3, "Bader_charge_e": 1.36}, "top_over_its_two_ends_eV": {"r²SCAN": [0.33, 0.35]}, "top_over_the_lowest_form_eV": {"r²SCAN": 0.41}}, {"hop": 3, "between_forms": ["one that isn't listed", "one that isn't listed"], "atoms_that_move_A": [["Si", 2.13], ["Au", 1.25]], "Si_at_the_top": {"height_A": 0.05, "neighbours_A": {"Au": [2.35, 2.39, 2.42, 2.43, 2.56]}, "next_atom_beyond_those_A": 2.87, "Voronoi_volume_A3": 15.2, "Bader_charge_e": 1.35}, "top_over_the_lowest_form_eV": {"r²SCAN": 0.42}}, {"hop": 4, "between_forms": ["one that isn't listed", "one that isn't listed"], "atoms_that_move_A": [["Si", 2.68], ["Au", 0.85]], "Si_at_the_top": {"height_A": 0.04, "neighbours_A": {"Au": [2.35, 2.4, 2.42, 2.43, 2.58, 2.84, 2.89]}, "next_atom_beyond_those_A": 3.22, "Voronoi_volume_A3": 15.2, "Bader_charge_e": 1.35}, "top_over_the_lowest_form_eV": {"r²SCAN": 0.42}}, {"hop": 5, "between_forms": ["A", "C"], "atoms_that_move_A": [["Si", 3.24], ["Au", 1.66], ["Au", 1.26], ["Au", 1.04]], "Si_at_the_top": {"height_A": 0.43, "neighbours_A": {"Au": [2.35, 2.39, 2.4, 2.59, 2.63, 2.78]}, "next_atom_beyond_those_A": 3.28, "Voronoi_volume_A3": 15.7, "Bader_charge_e": 1.25}, "top_over_its_two_ends_eV": {"r²SCAN": [0.47, 0.41]}, "top_over_the_lowest_form_eV": {"r²SCAN": 0.47}}], "lowest_route_along_[001]": {"highest_hop": 4, "migration_barrier_eV": {"r²SCAN": 0.42, "PBEsol": 0.63, "RPBE": 0.35}}, "lowest_route_along_[1-20]": {"highest_hop": 5, "migration_barrier_eV": {"r²SCAN": 0.47, "PBEsol": 0.56, "RPBE": 0.4}}}], "result": {"in the perfect crystal": {"carried_in_r²SCAN_by": "Si in place of Au, with one Au vacancy", "activation_energy_eV": {"r²SCAN": 0.29, "PBEsol": 0.62, "RPBE": 0.21}}, "along [001]": {"carried_in_r²SCAN_by": "Si as an interstitial, or on a site beside an interstitial Au atom", "activation_energy_eV": {"r²SCAN": 0.49, "PBEsol": 0.69, "RPBE": 0.39}}, "along [1-20]": {"carried_in_r²SCAN_by": "Si as an interstitial, or on a site beside an interstitial Au atom", "activation_energy_eV": {"r²SCAN": 0.53, "PBEsol": 0.62, "RPBE": 0.44}}, "segregation_energy_eV_negative_if_bound": {"r²SCAN": -1.03, "PBEsol": -1.0, "RPBE": -0.88}, "easiest_top_over_the_lowest_state_in_the_perfect_crystal_eV": {"r²SCAN": -0.54, "PBEsol": -0.37, "RPBE": -0.49}, "easiest_direction_less_the_perfect_crystal_eV": {"r²SCAN": 0.2, "PBEsol": 0.0, "RPBE": 0.18}, "agreement": "In r²SCAN and RPBE the activation energy is higher along the boundary. In PBEsol the difference is within 0.05 eV of zero. They span 0.20 eV, or 100% of the largest.", "with_the_segregation_energy_counted": {"about": "That difference plus the segregation energy is the change in the activation energy of the flux of Si, while it's dilute and in equilibrium with the perfect crystal. A strongly bound one soon fills its sites, and then gains less.", "easiest_direction_less_the_perfect_crystal_eV": {"r²SCAN": -0.83, "PBEsol": -1.0, "RPBE": -0.7}, "agreement": "The methods agree on the sign. In r²SCAN, PBEsol and RPBE that flux has a lower activation energy along the boundary. They span 0.30 eV, or 30% of the largest."}, "log10_rates": {"about": "The common logarithm of (kT/h) exp(−E/kT), per second, with that activation energy as E. The prefactor is assumed, and entropies and correlation are left out, so it may be off by a few powers of ten.", "at_100_C": {"easiest direction": {"r²SCAN": 6.3, "PBEsol": 4.5, "RPBE": 7.6, "spread": 3.1}, "perfect crystal": {"r²SCAN": 9.0, "PBEsol": 4.5, "RPBE": 10.1, "spread": 5.6}}, "at_400_C": {"easiest direction": {"r²SCAN": 9.5, "PBEsol": 8.5, "RPBE": 10.2, "spread": 1.7}, "perfect crystal": {"r²SCAN": 11.0, "PBEsol": 8.5, "RPBE": 11.6, "spread": 3.1}}}}, "structures": {"of": "Si as an interstitial, or on a site beside an interstitial Au atom, at the boundary, relaxed in r²SCAN", "cell_A": [[8.249, 0.0, 0.0], [0.0, 9.2226, 0.0], [0.0, 0.0, 27.4484]], "boundary_at_z_A": 13.72, "symbols": "Au Au Au Au Au Au Au Au Au Au Au Au Au Au Au Au Au Au Au Au Au Au Au Au Au Au Au Au Au Au Au Au Au Au Au Au Au Au Au Au Au Au Au Au Au Au Au Au Au Au Au Au Au Au Au Au Au Au Au Au Au Au Au Au Au Au Au Au Au Au Au Au Au Au Au Au Au Au Au Au Au Au Au Au Au Au Au Au Au Au Au Au Au Au Au Au Au Au Au Au Au Au Au Au Au Au Au Au Au Au Au Au Au Au Au Au Si", "lowest_form_A": [[4.62, 3.72, 0.49], [1.56, 3.72, 0.5], [7.22, 8.39, 0.56], [3.09, 1.33, 0.61], [7.22, 1.81, 1.34], [5.21, 6.38, 1.35], [0.98, 6.38, 1.35], [0.98, 1.77, 26.1], [5.21, 1.76, 26.1], [7.22, 6.43, 26.11], [3.09, 5.94, 26.84], [7.22, 3.78, 26.89], [1.56, 8.34, 26.95], [4.62, 8.33, 26.95], [5.07, 0.03, 2.18], [1.12, 0.03, 2.18], [7.22, 4.55, 2.2], [3.1, 4.76, 2.49], [5.13, 2.76, 3.09], [1.06, 2.76, 3.1], [3.1, 7.47, 3.13], [7.22, 7.36, 3.18], [3.1, 0.98, 3.98], [7.22, 0.9, 4.03], [5.21, 5.54, 4.14], [0.98, 5.54, 4.14], [1.04, 8.31, 4.97], [5.15, 8.31, 4.98], [7.22, 3.67, 5.0], [3.1, 3.67, 5.06], [5.16, 1.84, 5.86], [1.03, 1.84, 5.85], [3.1, 6.45, 5.92], [7.23, 6.46, 5.95], [3.1, 0.0, 6.78], [7.23, 0.0, 6.79], [1.04, 4.61, 6.87], [5.17, 4.61, 6.87], [1.05, 7.38, 7.76], [5.16, 7.36, 7.75], [7.23, 2.78, 7.73], [3.1, 2.78, 7.75], [5.17, 0.93, 8.6], [1.04, 0.93, 8.58], [3.1, 5.52, 8.7], [7.24, 5.52, 8.71], [7.19, 8.28, 9.55], [3.15, 8.29, 9.55], [1.05, 3.65, 9.68], [5.17, 3.71, 9.62], [1.05, 6.37, 10.56], [5.17, 6.44, 10.52], [7.23, 1.86, 10.41], [3.11, 1.86, 10.43], [5.18, 9.25, 11.46], [1.04, -0.11, 11.21], [7.32, 4.55, 11.51], [3.03, 4.56, 11.51], [7.18, 7.4, 12.33], [3.16, 7.4, 12.32], [5.17, 2.74, 12.33], [-0.44, 5.48, 14.2], [5.18, 0.89, 14.45], [2.86, 0.93, 13.01], [2.55, 5.5, 14.2], [5.18, 5.38, 13.16], [-0.76, 0.94, 13.0], [5.19, 7.38, 15.03], [1.04, 7.91, 14.22], [3.13, 2.87, 15.1], [7.24, 2.85, 15.13], [3.0, 9.09, 15.94], [7.35, 9.1, 15.95], [1.06, 4.54, 16.29], [5.18, 4.62, 15.91], [3.12, 6.42, 16.86], [7.24, 6.42, 16.86], [5.17, 1.88, 17.02], [1.06, 1.78, 17.07], [5.17, 8.3, 17.75], [1.05, 8.18, 17.81], [3.16, 3.69, 17.93], [7.19, 3.69, 17.94], [7.22, 0.87, 18.78], [3.13, 0.88, 18.78], [1.05, 5.53, 18.9], [5.18, 5.54, 18.78], [3.13, 7.35, 19.64], [7.22, 7.35, 19.65], [5.16, 2.75, 19.76], [1.06, 2.74, 19.74], [5.17, 9.18, 20.58], [1.04, 9.19, 20.58], [7.22, 4.61, 20.67], [3.12, 4.61, 20.68], [7.23, 1.84, 21.52], [3.1, 1.83, 21.56], [1.04, 6.45, 21.59], [5.17, 6.44, 21.56], [3.1, 8.26, 22.37], [7.23, 8.26, 22.43], [5.16, 3.69, 22.5], [1.05, 3.7, 22.5], [0.98, 0.91, 23.31], [5.22, 0.91, 23.31], [7.22, 5.52, 23.42], [3.1, 5.59, 23.47], [7.22, 2.74, 24.28], [3.1, 2.86, 24.34], [1.06, 7.37, 24.35], [5.13, 7.37, 24.34], [3.1, 0.14, 24.95], [7.22, 9.15, 25.24], [1.12, 4.65, 25.27], [5.07, 4.65, 25.27], [1.05, 3.21, 13.0], [1.05, 1.21, 14.69]], "top_of_the_easiest_route_A": [[4.62, 3.72, 0.49], [1.56, 3.72, 0.5], [7.22, 8.39, 0.56], [3.09, 1.33, 0.61], [7.22, 1.81, 1.34], [5.21, 6.38, 1.35], [0.98, 6.38, 1.35], [0.98, 1.77, 26.1], [5.21, 1.76, 26.1], [7.22, 6.43, 26.11], [3.09, 5.94, 26.84], [7.22, 3.78, 26.89], [1.56, 8.34, 26.95], [4.62, 8.33, 26.95], [5.08, 0.05, 2.17], [1.13, 0.03, 2.17], [7.24, 4.55, 2.19], [3.12, 4.76, 2.49], [5.17, 2.77, 3.1], [1.1, 2.76, 3.09], [3.13, 7.48, 3.12], [7.26, 7.38, 3.17], [3.14, 1.0, 3.97], [7.28, 0.93, 4.03], [5.27, 5.54, 4.12], [1.04, 5.56, 4.14], [1.12, 8.34, 4.95], [5.22, 8.34, 4.94], [7.3, 3.68, 4.99], [3.18, 3.68, 5.06], [5.26, 1.87, 5.86], [1.12, 1.88, 5.87], [3.2, 6.48, 5.89], [7.31, 6.49, 5.92], [3.2, 0.05, 6.76], [7.34, 0.04, 6.78], [1.16, 4.63, 6.85], [5.29, 4.63, 6.86], [1.16, 7.42, 7.69], [5.3, 7.43, 7.72], [7.36, 2.8, 7.75], [3.24, 2.8, 7.77], [5.32, 0.99, 8.59], [1.17, 0.98, 8.63], [3.26, 5.59, 8.64], [7.4, 5.56, 8.66], [7.43, 8.35, 9.54], [3.23, 8.37, 9.46], [1.21, 3.72, 9.61], [5.36, 3.7, 9.63], [1.22, 6.51, 10.48], [5.42, 6.46, 10.49], [7.4, 1.96, 10.53], [3.29, 1.89, 10.5], [5.36, 9.22, 11.2], [1.22, 0.08, 11.44], [7.44, 4.68, 11.47], [3.34, 4.69, 11.32], [7.58, 7.44, 12.39], [3.31, 7.51, 12.11], [1.27, 2.7, 12.45], [5.44, 3.17, 12.68], [1.23, 5.35, 13.24], [7.08, 0.97, 13.11], [3.67, 0.96, 13.18], [3.52, 6.36, 14.54], [6.76, 5.48, 14.2], [1.17, 0.61, 14.37], [5.45, 8.15, 14.05], [0.78, 7.25, 15.19], [2.9, 2.57, 15.35], [7.08, 2.81, 15.13], [3.32, 8.91, 15.87], [7.1, 9.2, 15.98], [0.88, 4.55, 16.06], [4.95, 4.49, 16.07], [2.92, 6.36, 17.17], [7.0, 6.37, 16.9], [5.09, 1.71, 16.94], [0.84, 1.77, 17.02], [5.1, 8.19, 17.85], [0.91, 8.24, 17.85], [2.96, 3.6, 17.96], [7.07, 3.64, 17.9], [7.1, 0.84, 18.8], [3.0, 0.81, 18.69], [0.87, 5.46, 18.87], [5.06, 5.46, 18.84], [3.01, 7.32, 19.77], [7.13, 7.31, 19.7], [5.05, 2.7, 19.73], [0.94, 2.7, 19.74], [5.07, 9.17, 20.61], [0.96, 9.17, 20.58], [7.13, 4.56, 20.67], [3.02, 4.57, 20.68], [7.15, 1.8, 21.52], [3.02, 1.8, 21.53], [0.95, 6.41, 21.6], [5.1, 6.42, 21.6], [3.03, 8.25, 22.43], [7.16, 8.24, 22.45], [5.09, 3.66, 22.49], [0.99, 3.67, 22.49], [0.94, 0.9, 23.32], [5.17, 0.9, 23.32], [7.17, 5.49, 23.42], [3.06, 5.57, 23.47], [7.19, 2.74, 24.28], [3.07, 2.85, 24.32], [1.04, 7.36, 24.36], [5.1, 7.35, 24.36], [3.08, 0.15, 24.97], [7.2, 9.15, 25.25], [1.1, 4.64, 25.28], [5.06, 4.64, 25.28], [3.46, 4.13, 13.68]]}, "notes_on_the_results": {"doubts": ["For Si as an interstitial, or on a site beside an interstitial Au atom, at the boundary: its highest hop along [1-20] moves 4 atoms at once, by 7.2 Å in all, in a cell only 8.2 Å wide, so its barrier may depend on that width."]}, "run_times": ["search for forms and paths on the learned potential PET-MAD, 45 runs (107 to 117 atoms): 3 to 1,671 s each on 8 vCPUs (AMD EPYC, Intel Xeon).", "search for forms and paths on the learned potential PET-MAD, 2 runs (115 to 117 atoms): 4,030 to 5,327 s each on 16 vCPUs (AMD EPYC, Intel Xeon).", "force constants on the learned potential PET-MAD, from which DFT's optimiser starts, 39 runs (115 to 117 atoms): 37 to 184 s each on 8 vCPUs (AMD EPYC, Intel Xeon).", "r²SCAN relaxations of forms, paths and saddles in the DFT code, 53 runs (115 to 117 atoms): 9 to 243 s each on one H100.", "r²SCAN single point, with a search for lower electronic states, in the DFT code, 38 runs (107 to 117 atoms): 32 to 55 s each on one H100.", "PBEsol stresses of the perfect crystal, for its lattice, in the DFT code (1 atoms): 5 s on 16 vCPUs (AMD EPYC).", "PBEsol single point, with a search for lower electronic states, in the DFT code, 20 runs (107 to 117 atoms): 17 to 38 s each on one H100.", "RPBE stresses of the perfect crystal, for its lattice, in the DFT code (1 atoms): 8 s on 16 vCPUs (AMD EPYC).", "RPBE single point, with a search for lower electronic states, in the DFT code, 20 runs (107 to 117 atoms): 13 to 28 s each on one H100.", "r²SCAN relaxations of forms, paths and saddles in the DFT code, 35 runs (107 to 115 atoms): 118 to 7,562 s each on 8 vCPUs (AMD EPYC 9755).", "r²SCAN single point, with a search for lower electronic states, in the DFT code (108 atoms): 30 s on one H200.", "PBEsol single point, with a search for lower electronic states, in the DFT code (108 atoms): 18 s on one H200.", "RPBE single point, with a search for lower electronic states, in the DFT code (108 atoms): 16 s on one H200."]}